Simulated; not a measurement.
{"formula": "NaSCN", "space_group": "Pnma", "property": "lattice thermal conductivity", "of": {"temperature_K": 600}, "method": {"name": "the phonons' Boltzmann equation with three-phonon, four-phonon and isotope scattering, and wave-like tunnelling between branches, on forces from r²SCAN", "program": "The DFT code, phono3py 4.13 and FourPhonon 1.3, with our own scripts for the force constants", "known_error": "In our tests near 300 K, some in PBEsol, crystals that were too anharmonic for this method or had imaginary modes came out at 0.3 to 4 times the measured value."}, "notes": ["Wavevectors q are in the reciprocal axes of the conventional cell.", "The remaining notes are on the crystal's structure and ground state.", "The gap in r²SCAN is typically 20 to 30% too narrow, by our tests."], "caution": "Some of these results are doubtful; see the notes after them.", "values": {"conductivity_W_per_m_K": null}, "structure": {"cell": {"a": 13.343, "b": 4.019, "c": 5.614}, "sites": [["Na", "4c", 0.1047, 0.25, 0.0597], ["C", "4c", 0.3844, 0.25, 0.1244], ["N", "4c", 0.4338, 0.25, 0.2985], ["S", "4c", 0.3145, 0.25, 0.8867]], "relaxed_in": "r²SCAN", "starting_structure": "a measured one from the Crystallography Open Database"}, "ground_state": {"method": "r²SCAN", "program": "dft", "energy_above_hull_meV_per_atom": 60, "magnetic_order": "none"}, "notes_on_the_results": {"notes": ["The conductivity isn't settled, since the calculation gives its phonons a mean width of 41.7% of their frequencies, counting none as over 100%, which is too wide for the method, whose limit is 8%. That width may be the method's error, since the crystal has stiff bonds, with phonons up to 2135 cm⁻¹, and where such bonds swing, as in a molecular ion, this method can overstate four-phonon scattering. Without four-phonon scattering, whose calculated rates are unsure once they are so high, the mean width would be 4.4%. The fitted force constants give no imaginary phonon.", "The solution itself came to 0.87 W/(m K), as a mean over directions. That and the figures below may be far off, and count as no values. In our tests, crystals that were too anharmonic mostly came out at 0.4 to 0.9 times their measured conductivities, but CuI at 4 times. The force constants were fitted to the forces in 86 randomly displaced supercells, with Born charges found by perturbation theory with r²SCAN.", "By direction, the solution came to 0.86 W/(m K) along a, 0.42 along b and 1.33 along c.", "The heat capacity is 1.95 MJ/(m³ K). In displacements as large as classical thermal motion's, the cubic forces are 28% of the harmonic ones. The strongest bonds set that figure, which says little of a loosely held atom. Over all the modes, most of which carry little heat, the phonons' widths are on average 41.7% of their frequencies, and would be 4.4% without four-phonon scattering. Four-phonon collisions make 67% of the scattering of those that carry the heat.", "Half of the heat is carried by phonons below 51 cm⁻¹, and nine tenths below 126, in a spectrum that reaches 2135 and whose widest gap runs from 804 to 2086. Half is carried by free paths of over 1.1 nm, in modes that hold 1.5% of the heat capacity. Half is carried by phonons that are faster than 2.0 km/s, and half by those that live longer than 0.57 ps. These medians follow whichever modes still carry the heat, so more scattering can raise them. Those figures are of the mean over directions. In the worst one, half of the heat is carried by modes that hold 1.1% of the heat capacity, and the carriers' velocities have a median component that way of 1.7 km/s, and their lifetimes a median of 0.59 ps. In the best, those are 1.4%, 1.3 km/s and 0.39 ps.", "By frequency, in steps of 20 cm⁻¹ from zero, the shares of the heat are 9, 33, 16, 16, 10, 5, 5 and 2%, with 5% above 160. By branch, counted from the lowest at each wavevector, the first 6 carry 13, 23, 21, 8, 6 and 3%, and the other 42 together 27%.", "These are the 8 modes with the largest shares of the heat on this mesh of 585 wavevectors, each with its number of equivalent wavevectors, its frequency, speed and lifetime, and their joint share: branch 3 at q = (0, 1/13, 0), ×2, 25 cm⁻¹, 3.9 km/s, 4.4 ps, 3.8%; branch 3 at q = (1/5, 0, 0), ×2, 21 cm⁻¹, 3.9 km/s, 6.0 ps, 3.8%; branch 3 at q = (1/5, 1/13, 0), ×4, 32 cm⁻¹, 3.6 km/s, 3.0 ps, 3.6%; branch 2 at q = (0, 1/13, 0), ×2, 13 cm⁻¹, 2.1 km/s, 9.3 ps, 2.4%; branch 2 at q = (1/5, 0, 0), ×2, 13 cm⁻¹, 2.5 km/s, 8.9 ps, 2.3%; branch 2 at q = (1/5, 1/13, 0), ×4, 18 cm⁻¹, 2.2 km/s, 4.8 ps, 2.1%; branch 3 at q = (0, 0, 1/9), ×2, 27 cm⁻¹, 4.0 km/s, 1.8 ps, 1.7%; branch 2 at q = (2/5, 0, 0), ×2, 25 cm⁻¹, 2.2 km/s, 7.8 ps, 1.4%. The modes nearest Γ also stand for the longer waves that the mesh misses, so their shares, and those of the lowest frequencies, depend on the mesh. The four-phonon rates are sampled at random, so the lifetime and share of a mode that is scattered mostly that way can be far off.", "It would be 74% higher without four-phonon scattering, the same with one isotope of each element, and the same by relaxation times, which treat every collision as resisting the flow. Tunnelling between modes gives 82% of it, or 0.71 W/(m K), which is left out of the shares of the heat above. In grains of 100 nm, whose walls scatter every phonon, it is 0.86 W/(m K), or 99% as much. That includes 0.71 W/(m K) of tunnelling, which was calculated again with the walls' scattering added to the modes' widths. Of the heat in those grains, tunnelling aside, half is carried below 53 cm⁻¹ and nine tenths below 128, and the lowest three branches carry 55%. With tunnelling, the conductivity within such a grain is 0.85 W/(m K) along a, 0.41 along b and 1.33 along c. Tunnelling isn't calculated again for the mean values without four-phonon scattering and with one isotope of each element, but is held at 0.71 W/(m K).", "By the fitted force constants, the lowest optical mode at Γ is 39 cm⁻¹, moving the atoms mostly along b, with 44% of its kinetic energy on S, 31% on Na, 14% on N and 12% on C; and the lowest mode of the waves that double the cell, at q = (1/2, 0, 0), is 25 cm⁻¹, moving the atoms mostly along b, with 41% of its kinetic energy on S, 29% on Na, 16% on N and 14% on C. Under 40 cm⁻¹ the fit can be off by tens of cm⁻¹, and can hide a weak instability. A mode can be low because its atoms are heavy, so these shares needn't show which atom is held most loosely.", "At 600 K its phonons are strongly damped. Heat then also shifts their frequencies, which is left out, and can change the value by a third or more. The widths and the four-phonon share may be too high, and the conductivity too low, since the crystal has stiff bonds, with phonons up to 2135 cm⁻¹, and where such bonds swing, as in a molecular ion, this method can overstate four-phonon scattering.", "In its harmonic spectrum, by frozen waves, a mode at Γ or on the zone's boundary is too soft, beside the calculation's noise, to be sure of its frequency or that it's real.", "The remaining notes are on the crystal's structure and ground state.", "Learned potentials relaxed some other structures of this formula and put them higher, and DFT didn't calculate them, so one may still be lower."]}, "run_times": {"this_property": ["Drawing of randomly displaced supercells: 1 s on 4 vCPUs (AMD EPYC).", "r²SCAN single point, 60 runs: from 6 s (80 atoms, 2 k-points) to 13 s (80 atoms, 6 k-points) on 16 vCPUs (AMD EPYC), summing to 8.3 min.", "r²SCAN single point, 30 runs: from 12 s (48 atoms, 3 k-points) to 19 s (64 atoms, 3 k-points) on 4 vCPUs (AMD EPYC), summing to 7.5 min.", "r²SCAN DFPT permittivity and Born charges with their ground state (16 atoms, 32 k-points, further k-points of its own for the field's response): 24 s on 4 vCPUs (Intel Xeon 6975P-C).", "phono3py and FourPhonon, phonon Boltzmann transport with three-phonon scattering and randomly sampled four-phonon processes, after a fit of force constants to given forces (16 atoms, 585 three-phonon q-points): 7.8 min on 16 vCPUs (AMD EPYC).", "Together these used 4.8 vCPU-hours."]}}